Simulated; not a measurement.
{"formula": "Sc3TiZn4", "space_group": "P4/mmm", "property": "orbital make-up of the electronic states", "method": {"name": "r²SCAN, with Löwdin's projections of the states", "program": "our DFT code", "known_error": "In our tests on 61 crystals, our DFT code and VASP agreed within 0.05 eV on a centre and 1 point on a share nine times in ten, but another choice of orbitals often changes a share by 10 to 60% of itself, and typically moves a centre by 0.1 eV, or by 0.3 for an early metal's d and 0.7 for a metal's p."}, "notes": ["Our DFT code projects the states on free atoms' orbitals, made orthogonal by Löwdin's method, and our own script averages over energy, so counts and shares are approximate.", "A shell's centre is the mean energy of the middle 80% of its filled states, over all its element's atoms, and its marks are the means around their 10% and 90% points. Its count includes its share of the bonds, so a formally empty shell has one too.", "In our tests against measurement (in arXiv:1505.05245 and arXiv:2007.11150), r²SCAN put the d states of Zn and Cd 1.6 to 3.2 eV too high.", "Energies are from the Fermi level, and states are counted down to −17 eV. A shell may have gaps between its marks, so its centre is a mean and needn't be a level. Weight in a distant band can pull a mark far out, and the centre too.", "Densities of states are of both spins, and are converged to about 5%, except beside narrow peaks and in dips. Those at the Fermi level are averaged over about 0.1 eV, so beside a steep edge they take in its tail.", "The rest of the states lies in shells that aren't named, such as most elements' outer s, or in no orbital, as between the atoms. Most metals' empty p shells aren't projected on, so their neighbours' counts and shares take in part of that weight.", "The d shell of Sc is wide enough to take in part of the neighbours' states, so its weight in the filled states and at the Fermi level can be too high.", "The remaining notes are on the crystal's structure and ground state.", "r²SCAN can give a metal moments that are too large, or that the real one lacks, and can choose the wrong order."], "values": {"filled_shells": {"Sc 3d": {"electrons_per_atom": 2.2, "centre_eV": -1.59, "lower_mark_eV": -4.7, "upper_mark_eV": -0.2}, "Ti 3d": {"electrons_per_atom": 3.2, "centre_eV": -1.33, "lower_mark_eV": -4.2, "upper_mark_eV": -0.3}, "Zn 3d": {"electrons_per_atom": 9.9, "centre_eV": -7.26, "lower_mark_eV": -7.4, "upper_mark_eV": -7.1}}, "states_at_the_fermi_level_per_eV_per_atom": 0.6, "mean_states_per_eV_per_atom_in_ranges_from_the_fermi_level": {"−1.5 to 0 eV": 0.71, "−0.3 to 0 eV": 0.61, "0 to 0.3 eV": 0.68, "0 to 1.5 eV": 0.82}, "shares_at_the_fermi_level_percent": {"Sc 3d": 65, "Ti 3d": 14, "Zn 3d": 1, "the rest": 20}, "states_at_the_fermi_level_per_eV_per_atom_of_its_element": {"Sc 3d": 1.04, "Ti 3d": 0.67, "Zn 3d": 0.015}}, "structure": {"cell": {"a": 3.309, "c": 12.93}, "sites": [["Sc", "1a", 0, 0, 0], ["Sc", "2g", 0, 0, 0.2595], ["Ti", "1b", 0, 0, 0.5], ["Zn", "2h", 0.5, 0.5, 0.1292], ["Zn", "2h", 0.5, 0.5, 0.388]], "relaxed_in": "r²SCAN", "starting_structure": "a calculated one from the Alexandria database"}, "ground_state": {"method": "r²SCAN", "program": "our DFT code", "energy_above_hull_meV_per_atom": 16, "magnetic_order": "antiferromagnetic"}, "notes_on_the_results": {"notes": ["Within 1.5 eV of the Fermi level the density of states, per eV and atom and averaged over about 0.1 eV, is highest (1.21) at +1.15 eV. Within 1.5 eV of the Fermi level it is lowest (0.48) at +0.65 eV."]}, "run_times": {"this_property": ["Our DFT code, r²SCAN single point with density of states (16 atoms, 198 k-points, 1,000-point k-mesh for the density of states, spin-polarised): 60 s on 16 vCPUs (AMD EPYC)."]}}